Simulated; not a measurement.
{"formula": "CoMo2S4", "space_group": "C2/c", "property": "Bader charges", "method": {"name": "r²SCAN, with Bader's analysis of the density", "program": "our DFT code", "known_error": "In our tests on over 100 crystals, our DFT code's and VASP's mean charges of an element differed by 0.01 e in the median, and by about 0.3 e at most, in perchlorates, where our DFT code's match a calculation with all the electrons."}, "notes": ["Sites are numbered by element in the order of the structure's list, and are given only where an element's atoms differ by 0.05 e or more.", "A Bader charge is not an oxidation state: in a salt it's usually smaller, and in an alloy it also counts how the atoms share the space.", "Our own script averages the atoms' charges, and gives any maximum of the density on a bond between two like atoms of a non-metal or metalloid to those atoms.", "The remaining notes are on the crystal's structure and ground state.", "A measured crystal that otherwise matches it is reported with a distortion to a lower symmetry, which the calculated one lacks.", "r²SCAN's large moments can open a gap in a chalcogenide or pnictide of Fe, Co or Ni that is really a metal, as FeSe is, though a real gap may also be over twice as wide.", "r²SCAN can choose the wrong magnetic order, or give one to a crystal that really has none.", "r²SCAN puts the magnetic metals Cr, Fe and Co too low in energy beside many of their compounds, so this crystal's energy above the hull may be too high."], "structure": {"cell": {"a": 11.877, "b": 6.583, "c": 12.806, "beta": 115.98}, "sites": [["Co", "8f", 0.2395, 0.1257, 0.2466], ["Mo", "8f", 0.0912, 0.1528, 0.9928], ["Mo", "8f", 0.0993, 0.4014, 0.494], ["S", "8f", 0.0189, 0.1279, 0.1363], ["S", "8f", 0.0408, 0.3809, 0.6497], ["S", "8f", 0.2334, 0.131, 0.884], ["S", "8f", 0.2467, 0.38, 0.3935]], "relaxed_in": "r²SCAN", "starting_structure": "a measured one from the Crystallography Open Database"}, "values": {"mean_charges_e": {"Co": 0.9, "Mo": 1.24, "S": -0.85}, "charges_of_unlike_sites_e": {"S1": -0.81, "S2": -0.79, "S3": -0.88, "S4": -0.91}, "mean_basin_volumes_Å3": {"Co": 10.3, "Mo": 12.6, "S": 19.2}}, "ground_state": {"method": "r²SCAN", "program": "our DFT code", "energy_above_hull_meV_per_atom": 75, "magnetic_order": "antiferromagnetic"}, "notes_on_the_results": {"notes": ["The remaining notes are on the crystal's structure and ground state.", "The crystal's relaxation began in space group Cc with 28 atoms in the primitive cell, and ended within 0.03 Å of the higher symmetry of space group C2/c."]}, "run_times": {"this_property": ["Our DFT code, r²SCAN single point with Bader charges (28 atoms, 240 k-points, spin-polarised): 3.9 min on 16 vCPUs (AMD EPYC)."]}}